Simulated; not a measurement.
{"formula": "AuGeS", "space_group": "Pmn2_1", "property": "orbital make-up of the electronic states", "method": {"name": "r²SCAN, with Löwdin's projections of the states", "program": "our DFT code", "known_error": "In our tests on 61 crystals, our DFT code and VASP agreed within 0.05 eV on a centre and 1 point on a share nine times in ten, but another choice of orbitals often changes a share by 10 to 60% of itself, and typically moves a centre by 0.1 eV, or by 0.3 for an early metal's d and 0.7 for a metal's p."}, "notes": ["Our DFT code projects the states on free atoms' orbitals, made orthogonal by Löwdin's method, and our own script averages over energy, so counts and shares are approximate.", "A shell's centre is the mean energy of the middle 80% of its filled states, over all its element's atoms, and its marks are the means around their 10% and 90% points. Its count includes its share of the bonds, so a formally empty shell has one too.", "Energies are from the Fermi level, and states are counted down to −12 eV, or −17 for Ge 4s, Ge 4p and S 3p. A shell may have gaps between its marks, so its centre is a mean and needn't be a level. Weight in a distant band can pull a mark far out, and the centre too.", "Densities of states are of both spins, and are converged to about 5%, except beside narrow peaks and in dips. Those at the Fermi level are averaged over about 0.1 eV, so beside a steep edge they take in its tail.", "The rest of the states lies in shells that aren't named, such as most elements' outer s, or in no orbital, as between the atoms. Most metals' empty p shells aren't projected on, so their neighbours' counts and shares take in part of that weight.", "These states are calculated without spin–orbit coupling, which would split Au 5d."], "values": {"filled_shells": {"Au 5d": {"electrons_per_atom": 9.4, "centre_eV": -5.21, "lower_mark_eV": -6.5, "upper_mark_eV": -3.5}, "Ge 4s": {"electrons_per_atom": 1.7, "centre_eV": -8.34, "lower_mark_eV": -12.0, "upper_mark_eV": -1.8}, "Ge 4p": {"electrons_per_atom": 2.4, "centre_eV": -4.27, "lower_mark_eV": null, "upper_mark_eV": -1.3}, "S 3p": {"electrons_per_atom": 4.6, "centre_eV": -3.78, "lower_mark_eV": -7.0, "upper_mark_eV": -1.3}}, "states_at_the_fermi_level_per_eV_per_atom": 0.37, "mean_states_per_eV_per_atom_in_ranges_from_the_fermi_level": {"−1.5 to 0 eV": 0.27, "−0.3 to 0 eV": 0.45, "0 to 0.3 eV": 0.29, "0 to 1.5 eV": 0.27}, "shares_at_the_fermi_level_percent": {"S 3p": 32, "Ge 4p": 23, "Au 5d": 22, "Ge 4s": 15, "the rest": 8}, "states_at_the_fermi_level_per_eV_per_atom_of_its_element": {"Au 5d": 0.24, "Ge 4s": 0.17, "Ge 4p": 0.26, "S 3p": 0.36}}, "structure": {"cell": {"a": 3.937, "b": 5.08, "c": 6.068}, "sites": [["Au", "2a", 0, 0.236, 0], ["Ge", "2a", 0, 0.0608, 0.3904], ["S", "2a", 0, 0.4282, 0.6104]], "relaxed_in": "r²SCAN", "starting_structure": "a calculated one from the Alexandria database"}, "ground_state": {"method": "r²SCAN", "program": "our DFT code", "energy_above_hull_meV_per_atom": 69, "magnetic_order": "none"}, "notes_on_the_results": {"notes": ["Part of Ge 4p lies far down, among the s bands, which pull its lower mark down to −9.4 eV, so that isn't given as a value.", "Within 1.5 eV of the Fermi level the density of states, per eV and atom and averaged over about 0.1 eV, is highest (0.48) at −0.10 eV. It stays above half of that from −0.78 to +0.68 eV. Within 1.5 eV of the Fermi level it is lowest (0.11) at −1.00 eV."]}, "run_times": {"this_property": ["Our DFT code, r²SCAN single point with density of states (6 atoms, 378 k-points, 2,431-point k-mesh for the density of states): 26 s on 16 vCPUs (AMD EPYC)."]}}